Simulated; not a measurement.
{"fragment": "CH3O", "formula": "CH3O", "face": "Ir(211)", "about": "Part of a network of reactions for the thermal atomic layer deposition of Ir on itself. The slab was cut from the crystal at rev-vdW-DF2's lattice (a = 3.859 Å), and is 8.5 Å thick, with its lowest 50% of atoms held. It has (111) terraces three atoms wide, between (100) steps. In rev-vdW-DF2's tests of this slab with Cl, CO and an adatom, a finer k-mesh than the energies' moved an energy of adsorption by up to 0.008 eV (0.4%), a wider cell (where the site was the same) by 0.009 eV (0.5%), and more held layers by 0.02 eV (1.2%), where the percentages are of those energies' mean size.", "method": "Plane-wave PAW DFT. rev-vdW-DF2 made the structures and vibrations, from starts that learned potentials proposed, and r²SCAN+rVV10, optB88-vdW and RPBE are single points on those structures. optB88-vdW is close kin to rev-vdW-DF2, so their agreement shows little, and RPBE has no dispersion, so it binds large fragments too weakly. A star marks what is adsorbed. Each fragment is alone in its cell on a clean face, where a film that grows is crowded and rough. Energies are electronic, with no zero-point energy unless they say so. The slab is Ir72, with its lowest 36 atoms held, in a cell of 1.09 nm² by 25 Å, with a dipole correction. Its k-mesh is 2×2 shifted for structures and 3×3 shifted for energies, which are extrapolated from a Gaussian smearing of 0.2 eV. Each energy had a search for lower electronic states. rev-vdW-DF2's also tested for a magnet, and the other methods have spin only where it found one. Free molecules and solids were relaxed in rev-vdW-DF2 too, in cells and meshes of their own, and each method has one cutoff for them and the slab. Atoms count as bonded within 1.22 times the sum of their covalent radii plus 0.1 Å, and hollows of different stacking aren't told apart. Wavenumbers are with the slab held still, so by the reduced mass the stretch of a bond to one of its atoms is too low, by up to about half where that atom is much the lighter.", "search": "The learned potential PET-MAD relaxed 40 starts, which were made by docking it at random sites. It then tried 16 changes to the lowest. Another learned potential relaxed 96 more starts. DFT relaxed 5 of the proposed structures.", "known_errors": ["Against 9 binding energies of H, O and small molecules on Ru, Rh and Ir, derived from measurements, the mean absolute error was 0.33 eV (29% of the mean size) in rev-vdW-DF2, 0.49 (43%) in r²SCAN+rVV10, 0.33 (29%) in optB88-vdW and 0.29 (25%) in RPBE. In rev-vdW-DF2, all of them were too strong. RPBE's error is mostly that of NH₃ and two alkanes, which it binds too weakly or not at all. In rev-vdW-DF2, 7 differences between them of over 0.2 eV (0.61 on average) were 25% off, and 100% had the right sign. So rev-vdW-DF2 missed our pass mark (0.2 eV and 25%, with differences under 50% off and 85% right in sign). Trends between faces are barely tested. No measured case had a halogen, a precursor or a large ligand, or was on Mo or a compound.", "A random 75 early fragments were searched again, about three times as hard and from another seed. In rev-vdW-DF2 that found a state over 0.1 eV lower (3% of a mean formation energy) in 6 of them, by at most 0.8 eV. The larger ones among them had had about 50 to 65 starts on PET-MAD, where later ones have 112."], "first_starts_that_became_something_else_on_PET-MAD": {"HCO* + 2 H*": 1}, "formation_energy_eV": {"reaction": "CH4(g) + H2O(g) → CH3O* + 1.5 H2(g)", "rev-vdW-DF2": 0.26, "r²SCAN+rVV10": 0.21, "optB88-vdW": 0.18, "RPBE": 0.98, "range": "0.80 eV, 196% of their mean size (0.08 eV without RPBE)", "signs": "agree"}, "in_rev-vdW-DF2": {"bonded": "O to 2 Ir", "bonds_to_the_slab_Å": {"O5–Ir(s)": [2.09, 2.09]}, "own_bonds_Å": {"C1–H2": 1.1, "C1–H3": 1.1, "C1–H4": 1.1, "C1–O5": 1.44}, "bader_charge_e": -0.39, "bader_charges_e": {"C1": 0.45, "H2": 0.04, "H3": 0.03, "H4": 0.03, "O5": -0.94}, "work_function_eV": {"clean": 5.53, "with_it": 5.15}, "d_band_centre_of_the_bonded_atoms_when_clean_eV": -1.9, "largest_move_of_a_slab_atom_Å": 0.06, "wavenumbers_cm-1": "77 126 144 217 347 365 950 1114 1129 1400 1418 1427 2916 2996 3019", "poses_and_their_eV_above_it_on_the_structures_mesh": [["O to 2 Ir", 0.0], ["O to 2 Ir", 0.06], ["H to 1 Ir; O to 1 Ir", 0.3], ["H to 1 Ir; O to 1 Ir", 0.34]], "structure_Å": "C1 0.00 0.00 2.36; H2 0.57 0.70 1.73; H3 0.69 -0.58 2.99; H4 -0.71 0.56 2.99; O5 -0.76 -0.93 1.57; Ir(s) 0.12 -2.06 0.04; Ir(s) -2.04 -0.29 0.04"}, "run_times": ["a search for a fragment's poses with the learned potential PET-MAD (77 atoms): 185 s on 16 vCPUs (Intel Xeon).", "relaxations with a learned potential, and not DFT (77 atoms): 16 s on one shared H100.", "rev-vdW-DF2 relaxation of a slab, 6 runs (72 to 77 atoms): 37 to 371 s each on 16 vCPUs (AMD EPYC, Intel Xeon).", "rev-vdW-DF2 single point on a slab, with a search for lower electronic states, 3 runs (72 to 77 atoms): 23 to 325 s each on 16 vCPUs (AMD EPYC).", "r²SCAN+rVV10 single point on a slab, with a search for lower electronic states, 2 runs (72 to 77 atoms): 120 to 282 s each on 16 vCPUs (AMD EPYC, Intel Xeon).", "optB88-vdW single point on a slab, with a search for lower electronic states, 2 runs (72 to 77 atoms): 48 to 206 s each on 16 vCPUs (AMD EPYC, Intel Xeon).", "RPBE single point on a slab, with a search for lower electronic states, 2 runs (72 to 77 atoms): 37 to 42 s each on 16 vCPUs (AMD EPYC).", "rev-vdW-DF2 force constants of an adsorbate by finite differences in the DFT code (77 atoms): 1,092 s on 16 vCPUs (Intel Xeon)."]}